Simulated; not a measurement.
{"formula": "Sc2Ru3Ga", "space_group": "R-3m", "property": "relaxed structure and formation energy", "method": {"name": "r²SCAN", "program": "dft", "known_error": "On alloys and other crystals with few anions or none in our tests, it missed measured formation enthalpies by 0.05 eV per atom and volumes by 1.5% on average. Its competing phases and elements may have used any of our builds. Put on one zero, their energies agreed within 0.13 meV per atom in nine of ten, but about one magnetic run in fifty ended in another state."}, "notes": ["A learned potential took the relaxation's first steps, and DFT finished it. No distortion of lower symmetry was looked for, except any that an order of spins or orbitals brings, so the crystal may be unstable against one.", "The hull is built from a list of measured and predicted phases of these elements, in the same method. Most of those were relaxed by a learned potential and then loosely by DFT, which in a few left the potential's cell as it was.", "In our tests the cohesive energies of 22 transition metals missed by 0.4 eV per atom on average, and a compound carries its elements' errors in proportion.", "The states at the Fermi level are averaged over about 0.1 eV.", "The formation energy is relative to hcp Sc (ferromagnetic in r²SCAN, unlike the real metal; the moments lower that metal by about 40 meV per Sc atom), hcp Ru and α-Ga.", "Our list of phases has no other structure of this formula, so none was compared.", "The calculation leaves out spin–orbit coupling, which is strong on Ru, and can change or remove the moments, and with them the order and any gap.", "r²SCAN can give a metal moments that are too large, or that the real one lacks, and can choose the wrong order."], "values": {"formation_energy_eV_per_atom": -0.492, "energy_above_hull_meV_per_atom": 42, "cohesive_energy_eV_per_atom": 5.46, "band_gap_eV": 0.0, "states_at_fermi_level_per_eV_per_atom": 0.62, "unenhanced_sommerfeld_coefficient_mJ_per_K2_per_mol_of_atoms": 1.46, "density_g_per_cm3": 7.81, "volume_Å3_per_atom": 16.4, "magnetic_order": "ferromagnetic", "kind_of_order_is_decided_in_this_method": true, "net_moment_μB_per_formula_unit": 1.89, "dimensions_of_bonding": 3, "is_polar": false, "nearest_neighbours_Å": {"Ru–Ga": 2.56, "Sc–Ru": 3.0}, "neighbours": {"Sc": "9 Ru (3 at 3.00 and 6 at 3.04 Å), 4 Sc (1 at 3.05 and 3 at 3.21 Å) and 3 Ga at 3.08 Å", "Ru": "2 Ga at 2.56 Å, 4 Ru at 2.63 Å and 6 Sc (2 at 3.00 and 4 at 3.04 Å) [icosahedron]", "Ga": "6 Ru at 2.56 Å and 6 Sc at 3.08 Å [icosahedron]"}, "lowest_mixture_of_other_formulas": [{"formula": "ScRu2", "space_group": "P6_3/mmc", "share_of_atoms": 0.5, "formation_energy_eV_per_atom": -0.404, "structure_is_from": "the Materials Project"}, {"formula": "ScRuGa", "space_group": "P-62m", "share_of_atoms": 0.5, "formation_energy_eV_per_atom": -0.665, "structure_is_by_analogy": true}], "energy_above_that_mixture_meV_per_atom": 42}, "structure": {"cell": {"a": 5.256, "c": 12.342}, "sites": [["Sc", "6c", 0, 0, 0.3762], ["Ru", "9d", 0.5, 0, 0.5], ["Ga", "3a", 0, 0, 0]], "relaxed_in": "r²SCAN", "before_relaxation": {"source": "a calculated one from the Alexandria database", "space_group": "R-3m", "cell": {"a": 5.31, "c": 12.253}, "sites": [["Sc", "6c", 0, 0, 0.3749], ["Ru", "9d", 0.5, 0, 0.5], ["Ga", "3a", 0, 0, 0]]}}, "run_times": {"relaxation_and_ground_state": ["The learned potential PET-MAD, first guess at the structure, which DFT may not use (6 atoms): 13 s on 4 vCPUs (AMD EPYC).", "r²SCAN single point, 6 runs: from 7 s (6 atoms, 8×8×8 k-mesh, light settings) to 26 s (6 atoms, 8×8×8 k-mesh, spin-polarised, light settings) on 4 vCPUs (AMD EPYC), summing to 93 s.", "r²SCAN single point, 8 runs (spin-polarised): from 12 s (12 atoms, 512 k-points) to 33 s (24 atoms, 128 k-points, light settings) on 16 vCPUs, summing to 3.0 min.", "r²SCAN relaxation, 4 runs (spin-polarised): from 9 s (6 atoms, 432 k-points, 5 steps) to 16 s (6 atoms, 1,024 k-points, 4 steps) on 16 vCPUs (AMD EPYC), summing to 50 s.", "r²SCAN single point with band energies (6 atoms, 1,024 k-points, bands at 247 k-points, spin-polarised): 14 s on 16 vCPUs (AMD EPYC).", "Together these used 72 vCPU-minutes."]}}